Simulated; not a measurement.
{"formula": "Tl2PbMnCl6", "space_group": "P-1", "property": "refractive index and optical absorption", "method": {"name": "r²SCAN+U+rVV10 by independent particles, moved to HSE06's gap, without excitons, local fields, phonons or spin–orbit coupling", "program": "dft", "known_error": "We have no test on magnets, and in our tests on 54 other crystals with direct gaps over 1.2 eV, it missed the refractive index measured below the gap by 3% on average."}, "notes": ["In a magnet one shift for all transitions is crude, and those within an ion's own shell, which colour many such crystals, are missing. If p, d or f levels of Tl and Pb form a band edge, spin–orbit coupling mixes them, which can brighten a weak or forbidden transition, though not one that parity forbids, and can shrink the spread between polarisations.", "Spin–orbit coupling, which is left out, narrows the band gap by an estimated 0.38 eV, and may move the onsets by as much.", "The onsets share the error of HSE06's gap. In our tests on 44 magnetic insulators of 3d metals, HSE06 missed the measured gap, mostly an edge of absorption, by 0.7 eV on average, and was usually too wide.", "The remaining notes are on the crystal's structure and ground state.", "In our tests on five chlorides and bromides, the gap in r²SCAN with a U was up to 1.5 eV too narrow.", "With spin–orbit coupling a gap in r²SCAN+U+rVV10 is usually too narrow, so it needn't be nearer the real one than the gap without.", "r²SCAN+U+rVV10 can choose the wrong magnetic order, or give one to a crystal that really has none."], "structure": {"cell": {"a": 7.241, "b": 7.288, "c": 7.321, "alpha": 90.54, "beta": 117.69, "gamma": 119.36}, "sites": [["Tl", "2i", 0.4984, 0.26, 0.7284], ["Pb", "1a", 0, 0, 0], ["Mn", "1g", 0, 0.5, 0.5], ["Cl", "2i", 0.0206, 0.8099, 0.3416], ["Cl", "2i", 0.0545, 0.6936, 0.8244], ["Cl", "2i", 0.4731, 0.6911, 0.6965]], "relaxed_in": "r²SCAN+U+rVV10 (U = 1.7 eV on Mn)", "starting_structure": "a calculated one from the Alexandria database"}, "values": {"refractive_index_at_long_wavelengths": 2.01, "electronic_permittivity": 4.03, "refractive_index_at_589_nm": 2.07, "refractive_index_at_589_nm_by_polarisation": {"at 31° from a": 2.05, "at 9° from b": 2.06, "at 57° from c": 2.1}, "birefringence_at_long_wavelengths": 0.04, "birefringence_at_589_nm": 0.044, "abbe_number": 22, "onset_of_direct_absorption_at_1_per_μm_eV": 4.29, "onset_above_band_gap_eV": 0.2, "onset_of_direct_absorption_at_10_per_μm_eV": 4.75, "direct_absorption_at_589_nm_per_μm": 0, "efficiency_of_an_ideal_solar_cell_0.5_μm_thick_by_direct_absorption_percent": 0.0}, "ground_state": {"method": "r²SCAN+U+rVV10", "program": "dft", "energy_above_hull_meV_per_atom": 42, "magnetic_order": "antiferromagnetic"}, "notes_on_the_results": {"notes": ["Every transition is moved up by 0.59 eV, which makes the least direct gap 4.15 eV, as in HSE06. The band gap in HSE06 is 4.10 eV, and without phonons nothing is absorbed between the two.", "The transition across r²SCAN+U+rVV10's least direct gap is forbidden or nearly so: its Kane energy 2|p|²/m is under 0.01 eV. The first transition at that point whose mean Kane energy is 1 eV or more lies 0.75 eV higher.", "Some polarisation reaches 1 per μm at 4.25 eV, and at 4.46 eV all of them do, a spread of 0.21 eV. The first polarisation lies at 17° from a and the last at 41° from c, 80° apart.", "Up to 11 eV, the mean ε₂, smoothed by 0.1 eV, has a peak of 7.3 at 6.8 eV."]}, "run_times": {"this_property": ["HSE06 single point with band energies (20 atoms, 12 k-points, bands at 8 k-points, spin-polarised): 29 s on 16 vCPUs (AMD EPYC).", "r²SCAN+U+rVV10 single point with independent-particle optics (20 atoms, 72 k-points, 208 bands, k·p interpolation between the k-points, spin-polarised): 3.0 min on 16 vCPUs (Intel Xeon).", "r²SCAN+U+rVV10 single point with independent-particle optics (20 atoms, 72 k-points, 1 k-point for the optics, 59 empty bands, spin-polarised): 58 s on 16 vCPUs (Intel Xeon).", "Together these used 70 vCPU-minutes."]}}